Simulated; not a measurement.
{"formula": "K3Ag2FeF9", "space_group": "C2/m", "property": "band gap", "method": {"name": "HSE06, without phonons or spin–orbit coupling", "program": "dft", "known_error": "In our tests on 44 magnetic insulators of 3d metals, HSE06 missed the measured gap, mostly an edge of absorption, by 0.7 eV on average, and was usually too wide."}, "notes": ["The least direct gap is taken within one spin.", "HSE06 can hold up moments and open a false gap in a compound that is really a metal, as many with one d electron or a mixed valence are.", "Coordinates of k are in the reciprocal axes of the conventional cell.", "The remaining notes are on the crystal's structure and ground state.", "r²SCAN+U can choose the wrong magnetic order, or give one to a crystal that really has none."], "caution": "The crystal's structure or ground state is in some doubt; see the notes after the results.", "structure": {"cell": {"a": 10.222, "b": 6.12, "c": 7.449, "beta": 92.01}, "sites": [["K", "2a", 0, 0, 0], ["K", "4i", 0.3298, 0, 0.287], ["Ag", "4i", 0.3355, 0, 0.8117], ["Fe", "2c", 0, 0, 0.5], ["F", "2b", 0, 0.5, 0], ["F", "4e", 0.25, 0.25, 0], ["F", "4i", 0.184, 0, 0.5842], ["F", "8j", 0.0386, 0.2214, 0.3243]], "relaxed_in": "r²SCAN+U (U = 2.5 eV on Fe)", "starting_structure": "a calculated one from the Alexandria database"}, "values": {"band_gap_eV": 0.6, "gap_type": "indirect", "valence_top_at": "zone-boundary point k = (0, 0, 0.5)", "conduction_bottom_at": "zone-boundary point k = (1, 0, −0.5)", "least_direct_gap_eV": 0.71, "least_direct_gap_at": "zone-boundary point k = (1, 0, 0)", "sizes_of_the_largest_moments_within_atomic_spheres_μB": {"Fe": 4.1, "Ag": 0.3, "F": 0.2}}, "ground_state": {"method": "r²SCAN+U", "program": "dft", "energy_above_hull_meV_per_atom": 17, "band_gap_eV": 0.0, "magnetic_order": "ferrimagnetic"}, "notes_on_the_results": {"notes": ["Both edges belong to the majority spin.", "The structure was relaxed as a metal's, since r²SCAN+U leaves it no gap.", "The remaining notes are on the crystal's structure and ground state.", "The crystal's relaxation moved far from the starting structure.", "The crystal's relaxation began in space group P-3m1 with 15 atoms in the primitive cell, and didn't keep that symmetry.", "The crystal comes out as a metal with its U, which suits insulators: a U favours moments, and an order of charges or orbitals that would open a gap can be missed."]}, "run_times": {"this_property": ["HSE06 single point with band energies, 4 runs (15 atoms, 75 k-points, spin-polarised): from 57 s (bands at 11 k-points) to 82 s (bands at 9 k-points) on 16 vCPUs (Intel Xeon), summing to 4.7 min.", "PBEsol+U single point, 2 runs (15 atoms, 16 k-points, spin-polarised): 6 to 9 s each on 4 vCPUs (Intel Xeon).", "PBEsol+U search for the lowest filling of the orbitals (15 atoms, 16 k-points, spin-polarised, light settings): 14 s on 4 vCPUs (Intel Xeon).", "Together these used 76 vCPU-minutes."]}}